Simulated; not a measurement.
{"material": "amorphous Hf₉₅Si₅ oxynitride with 50% N", "nominal_atomic_percent": {"Hf": 36.54, "N": 30.77, "O": 30.77, "Si": 1.92}, "how_its_cells_were_made": "The learned potential PET-MAD-S 1.6 cooled 6 melts of about 104 atoms (starting temperature 4300 to 4500 K) at 94 to 300 K/ps, with its pressure corrected to DFT's, to 45% of their starting temperature, and then to 300 K in a few ps. VASP, in r²SCAN+rVV10 without spin, then relaxed each glass's atoms and volume at 0 K. Springs kept the hot anions from pairing. So fast a quench leaves more disorder than a real glass has, and the composition may really crystallise or unmix.", "cell": "Number 4 of 6. One cell's values scatter about the glass's.", "atoms_in_the_cell": {"Hf": 38, "N": 32, "O": 32, "Si": 2}, "structure": {"method": "A learned potential's quench, last relaxed in r²SCAN+rVV10 by our DFT code.", "cubic_cell_side_angstrom": 10.947, "positions_angstrom": {"Hf": [[1.66, 9.63, 10.84], [7.19, 0.08, 10.83], [2.18, 7.08, 4.28], [10.26, 5.28, 4.45], [4.12, 8.92, 9.08], [9.9, 0.84, 8.94], [5.82, 3.06, 8.05], [10.61, 4.03, 1.42], [2.2, 0.43, 3.36], [10.7, 0.63, 1.34], [10.24, 8.1, 1.85], [1.52, 3.98, 6.57], [2.03, 6.76, 1.11], [10.52, 1.97, 4.37], [1.6, 10.15, 6.69], [9.94, 6.79, 9.74], [5.33, 0.83, 2.82], [5.24, 6.38, 3.45], [6.37, 10.73, 7.97], [7.69, 3.15, 2.63], [0.97, 7.08, 7.12], [8.1, 3.62, 10.2], [7.6, 7.75, 5.04], [4.92, 9.43, 5.32], [4.92, 5.89, 10.56], [4.28, 3.33, 4.7], [4.4, 6.35, 6.97], [9.36, 4.34, 7.41], [2.62, 3.26, 1.77], [2.37, 1.54, 9.71], [6.98, 4.68, 5.45], [1.43, 4.63, 9.52], [8.94, 9.45, 7.33], [7.79, 6.31, 1.73], [5.17, 2.68, 0.01], [7.26, 1.46, 5.43], [8.09, 10.24, 3.04], [4.76, 8.69, 1.68]], "N": [[10.24, 9.92, 2.92], [7.58, 3.33, 6.87], [8.36, 4.47, 1.06], [0.44, 0.41, 10.26], [3.4, 8.29, 0.21], [7.09, 8.91, 6.63], [0.83, 8.56, 5.4], [0.49, 7.84, 0.07], [0.8, 2.01, 2.66], [1.56, 10.48, 1.66], [0.64, 0.21, 4.93], [1.48, 4.93, 2.14], [6.56, 1.87, 1.4], [5.82, 6.86, 1.27], [5.91, 8.23, 3.85], [1.07, 5.78, 5.39], [3.61, 7.71, 5.58], [8.66, 1.33, 3.82], [10.59, 3.48, 5.82], [3.65, 2.03, 3.23], [7.03, 5.26, 3.38], [6.34, 10.92, 4.36], [6.1, 4.31, 9.89], [5.31, 1.42, 6.79], [6.29, 2.92, 4.24], [2.86, 2.62, 5.93], [6.73, 1.69, 9.53], [4.86, 6.97, 8.8], [4.7, 9.76, 7.35], [0.12, 5.47, 8.12], [8.44, 10.35, 9.22], [8.77, 5.84, 5.72]], "O": [[2.6, 5.53, 7.61], [3.09, 10.6, 9.83], [8.57, 5.31, 9.12], [5.79, 9.92, 9.84], [10.76, 10.68, 7.5], [3.27, 10.92, 5.43], [9.22, 9.37, 5.18], [4.04, 2.66, 9.14], [1.44, 3.12, 0.04], [3.74, 5.13, 4.23], [2.54, 0.74, 7.7], [9.53, 2.84, 8.84], [2.04, 8.6, 8.06], [8.77, 10.69, 1.15], [9.68, 3.67, 3.29], [5.09, 4.37, 6.58], [3.51, 1.68, 0.54], [8.18, 0.49, 6.93], [3.97, 10.17, 3.02], [9.87, 6.15, 2.58], [6.26, 10.16, 1.63], [1.43, 2.99, 8.37], [10.84, 5.21, 10.73], [8.82, 7.44, 0.33], [6.05, 6.43, 5.64], [1.05, 7.71, 2.72], [8.33, 8.13, 2.95], [4.36, 4.21, 1.12], [9.63, 2.32, 0.61], [10.13, 7.92, 8.01], [2.85, 5.65, 10.48], [3.51, 7.22, 2.62]], "Si": [[3.61, 1.21, 6.56], [10.75, 9.69, 4.54]]}}, "density": {"method": "The volume that VASP's r²SCAN+rVV10 gave after the learned potential's quench.", "known_error": "It was 4% from the measured density (root mean square) in 45 oxide glasses and dense films.", "g_per_cm3": 9.87}, "thermal_conductivity": {"method": "Calculated by the harmonic theory of Allen and Feldman, in r²SCAN+rVV10 without spin, by our plane-wave PAW DFT code. That relaxed the cell's atoms again at its volume, to 0.003 eV/Å, and found its force constants by perturbation theory, at 500 eV and Γ. They were interpolated to 4×4×4 wavevectors, with the long-ranged forces of the Born charges. A mode's diffusivity sums its couplings to the others by the heat flux, and we gave that sum's delta function a Gaussian's standard deviation of 1.1 meV, which is four spacings of the lower half of the modes. The modes have Bose–Einstein statistics, and the structure is frozen at every temperature. Anharmonicity, the long free paths of sound waves, any electrons' heat and a film's interfaces are left out.", "known_error": "It usually reads low, and it failed its check on films. For about 55 bulk oxide glasses at room temperature, it gave a median 0.8 of the measured value, and 0.65 to 1.1 for eight in ten. About a quarter of those were measured as diffusivities, which we multiplied by our own heat capacities. For 19 oxide and nitride films the median was 0.8 too, but that range was 0.5 to 1.6, and it predicted the changes between one laboratory's films no better than assuming none. In–Zn and In–Ga–Zn oxides read 0.45 to 0.75, and no oxide of Hf or Zr could be checked. Other temperatures are nearly unchecked, and the cold values can be much lower still, as Si₃N₄'s was at 100 K.", "at_300_k_w_per_m_k": 0.831, "along_x_y_and_z_at_300_k_w_per_m_k": [0.858, 0.802, 0.834], "by_temperature_w_per_m_k": {"100 K": 0.418, "150 K": 0.563, "200 K": 0.679, "250 K": 0.767, "300 K": 0.831, "400 K": 0.913, "500 K": 0.959, "600 K": 0.987}}, "dielectric_response": {"method": "Perturbation theory in r²SCAN+rVV10 by our DFT code, on a shifted 2×2×2 mesh, with the ions' part from the harmonic modes at Γ. One soft mode can dominate that part in a cell.", "known_error": "These weren't themselves checked against measurements. In 356 oxide cells both constants were a median 2% above those of a method in VASP, whose static constant erred by about 25% against measured oxides. That one was 1.6 to 1.8 times too high for five of nine films with much La or Zr, and only 0.4 to 0.6 of the four highest measured constants, those of Nb₂O₅, SrTa₂O₆, LaLuO₃ and a bismuth borate.", "electronic_dielectric_constant": 6.05, "static_dielectric_constant": 26.1, "mean_born_charges_e": {"Hf": 4.89, "N": -3.32, "O": -2.71, "Si": 3.49}}, "notes_on_the_results": {"remarks": ["1 of the 6 melts showed Bragg peaks at first, and ended amorphous only when cooled again, faster."]}, "run_times": ["r²SCAN+rVV10 relaxation, perturbation theory with a field and Allen–Feldman sums in our DFT code (104 atoms): 1,141 s on 16 vCPUs (AMD EPYC)."]}